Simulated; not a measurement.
{"material": "amorphous Cu₂₂.₅Nb₂₂.₅Ti₂₂.₅Zr₂₂.₅Co₁₀", "nominal_atomic_percent": {"Co": 10.0, "Cu": 22.5, "Nb": 22.5, "Ti": 22.5, "Zr": 22.5}, "how_its_cells_were_made": "The learned potential PET-OMat-S 1.0 cooled 6 melts of about 100 atoms (starting temperature 1800 to 2000 K) at 14 to 15 K/ps, with its pressure corrected to DFT's, to 45% of their starting temperature, and then to 300 K in a few ps. VASP, in r²SCAN at one k-point, with collinear spin from a ferromagnetic start, then relaxed each glass's atoms and volume at 0 K. So fast a quench leaves more disorder than a real glass has, and the composition may really crystallise or unmix.", "cell": "Number 1 of 6. One cell's values scatter about the glass's.", "atoms_in_the_cell": {"Co": 10, "Cu": 22, "Nb": 22, "Ti": 22, "Zr": 22}, "structure": {"method": "A learned potential's quench, relaxed in r²SCAN by VASP.", "cubic_cell_side_angstrom": 11.799, "positions_angstrom": {"Co": [[5.02, 4.12, 7.3], [9.17, 1.28, 0.23], [11.05, 4.57, 11.2], [0.85, 2.66, 7.67], [11.65, 9.46, 9.12], [8.62, 4.09, 6.77], [10.73, 0.24, 10.55], [7.35, 9.82, 9.6], [6.56, 0.84, 5.37], [4.24, 4.43, 0.2]], "Cu": [[7.65, 8.33, 7.6], [5.0, 2.66, 10.11], [9.46, 8.3, 9.33], [3.09, 7.17, 4.63], [8.84, 9.83, 2.7], [4.36, 6.66, 7.09], [2.23, 9.5, 4.76], [2.14, 0.33, 0.07], [2.59, 6.35, 11.42], [3.17, 3.41, 3.0], [0.46, 3.0, 2.63], [2.32, 10.01, 9.16], [7.8, 3.13, 3.23], [2.55, 2.49, 10.43], [8.35, 5.09, 1.9], [5.63, 1.58, 7.77], [2.6, 8.35, 6.81], [9.01, 2.14, 4.99], [4.92, 7.17, 11.57], [5.55, 7.01, 4.13], [11.11, 1.3, 3.96], [9.41, 6.45, 6.2]], "Nb": [[3.88, 6.18, 2.1], [1.46, 3.0, 5.26], [9.67, 7.15, 3.36], [6.38, 10.52, 3.86], [2.17, 5.35, 6.84], [11.7, 7.13, 8.04], [1.56, 7.5, 2.26], [2.21, 7.47, 9.1], [5.51, 1.48, 3.09], [7.0, 11.34, 1.14], [7.64, 5.61, 4.38], [9.45, 5.62, 9.0], [11.07, 5.61, 1.64], [9.79, 11.09, 8.48], [8.33, 1.53, 7.33], [4.25, 4.85, 5.04], [5.59, 4.29, 2.65], [1.83, 10.32, 2.27], [11.04, 8.7, 1.53], [7.19, 7.02, 9.95], [11.04, 1.1, 6.59], [4.13, 1.99, 5.36]], "Ti": [[9.1, 6.9, 0.11], [4.05, 2.12, 0.67], [10.0, 8.82, 6.73], [0.11, 2.17, 11.51], [6.05, 9.42, 11.45], [1.44, 5.19, 3.8], [8.92, 4.08, 11.31], [3.87, 11.28, 4.14], [9.94, 2.83, 1.71], [8.47, 0.67, 2.89], [4.26, 8.9, 2.68], [3.24, 2.59, 7.87], [0.57, 10.11, 6.95], [6.66, 3.31, 5.68], [2.15, 1.15, 2.67], [7.8, 8.39, 4.93], [0.41, 10.34, 11.24], [4.33, 11.23, 1.3], [6.46, 5.22, 0.06], [4.99, 8.78, 5.71], [6.8, 5.99, 7.03], [1.55, 0.4, 5.35]], "Zr": [[10.12, 2.51, 9.24], [11.75, 7.27, 10.99], [6.62, 10.84, 7.32], [7.51, 0.64, 10.03], [3.61, 11.15, 7.1], [7.02, 7.8, 1.96], [10.31, 4.27, 4.17], [6.89, 2.45, 0.63], [2.99, 8.99, 11.7], [8.98, 11.15, 5.43], [11.06, 0.01, 1.6], [0.98, 4.59, 9.46], [9.19, 9.9, 11.45], [1.76, 4.29, 0.85], [4.32, 5.33, 9.49], [1.07, 0.53, 8.97], [7.11, 3.79, 8.97], [11.34, 10.09, 4.13], [0.33, 7.37, 5.18], [4.38, 11.74, 10.05], [11.11, 4.47, 6.83], [4.9, 8.7, 8.84]]}}, "density": {"method": "The volume that VASP's r²SCAN gave after the learned potential's quench.", "known_error": "Against 31 measured amorphous metals it was 3% high on average, and its root-mean-square error in a change was 9%.", "g_per_cm3": 7.17}}